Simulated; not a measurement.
{"formula": "TlErSe2", "space_group": "R-3m", "property": "Seebeck coefficient against doping and temperature", "of": {"carriers": "holes"}, "method": {"name": "Boltzmann equation at a constant relaxation time, on r²SCAN's bands with spin–orbit coupling and without rVV10", "program": "VASP 6.6.1 and BoltzTraP2 26.3.1", "known_error": "In our only tests with gaps over 1 eV in r²SCAN, on three oxides and TiCoSb, whose gaps reach 2.2 eV, it fell short of all 14 measured coefficients, typically by a third."}, "notes": ["The bands are VASP's, with its own PAW files, since our DFT code can't give spin–orbit coupling with the PAW files that we made to hold 4f in the core. So their gap without the coupling can differ from the ground state's.", "BoltzTraP2 interpolated the bands from 243 k-points that symmetry leaves distinct, and misses further points near the edges by about 1 meV.", "Each mass is that of one parabolic band with as many holes and the same conductivity or Seebeck coefficient.", "The values without an axis are for grains of all orientations side by side.", "While one sign of carrier conducts, the coefficient depends on how the relaxation time changes with energy, and not on its length. The second set of values has scattering in proportion to the density of states, which in doped crystals missed measurements by more, nearly always falling short, and sometimes had the wrong sign.", "The highest power factor is sought among the dopings of 10¹⁷ to 10²¹ per cm³ that give the coefficient the carriers' own sign, and leave the Fermi level within 0.5 eV of the gap.", "Doping only moves the Fermi level in the static crystal's bands, which is crude at 10²¹ per cm³. Phonon drag and polarons are left out, and whether the crystal can be so doped or so heated isn't calculated.", "The remaining notes are on the crystal's structure and ground state.", "Er is calculated as trivalent, with its 4f electrons held in the core, so their moment and levels are left out. Its PAW file is pslibrary's, regenerated with an added f projector that was set by agreement with VASP.", "The gap in r²SCAN+rVV10 is typically 20 to 30% too narrow, by our tests.", "With spin–orbit coupling a gap in r²SCAN+rVV10 is usually too narrow, so it needn't be nearer the real one than the gap without.", "The ground state's values with spin–orbit coupling are our DFT code's without it, plus the changes that VASP finds in r²SCAN, since our DFT code can't add it with our PAW files that hold 4f electrons in the core."], "caution": "Some of these results are doubtful; see the notes after them.", "values": {"net_doping_per_cm3": [1e+18, 1e+19, 1e+20, 1e+21], "seebeck_coefficient_microvolt_per_K": {"300 K": [338, 156, 46, null], "600 K": [431, 240, 89, null], "900 K": [489, 295, 127, null]}, "seebeck_coefficient_with_scattering_by_density_of_states_microvolt_per_K": {"300 K": [285, 112, 20, null], "600 K": [374, 185, 45, null], "900 K": [427, 234, 71, null]}, "seebeck_coefficient_by_axis_microvolt_per_K": {"a": {"300 K": [339, 158, 49, null], "600 K": [435, 244, 95, null], "900 K": [496, 302, 136, null]}, "c": {"300 K": [336, 155, 43, null], "600 K": [428, 236, 85, null], "900 K": [484, 289, 120, null]}}, "conductivity_over_relaxation_time_1e18_per_ohm_m_s": {"300 K": [0.1, 0.99, 8.2, null], "600 K": [0.094, 0.92, 7.9, null], "900 K": [0.087, 0.85, 7.6, null]}, "conductivity_over_relaxation_time_by_axis_1e18_per_ohm_m_s": {"a": {"300 K": [0.064, 0.62, 5.4, null], "600 K": [0.06, 0.59, 5.3, null], "900 K": [0.057, 0.56, 5.2, null]}, "c": {"300 K": [0.18, 1.7, 14, null], "600 K": [0.16, 1.6, 13, null], "900 K": [0.15, 1.4, 12, null]}}, "undoped_seebeck_coefficient_microvolt_per_K": {"900 K": 360}, "undoped_seebeck_coefficient_with_scattering_by_density_of_states_microvolt_per_K": {"900 K": 711}, "undoped_seebeck_coefficient_by_axis_microvolt_per_K": {"a": {"900 K": 224}, "c": {"900 K": 486}}, "undoped_conductivity_over_relaxation_time_1e18_per_ohm_m_s": {"900 K": 0.0032}, "undoped_conductivity_over_relaxation_time_by_axis_1e18_per_ohm_m_s": {"a": {"900 K": 0.0023}, "c": {"900 K": 0.005}}, "undoped_carriers_of_each_sign_per_cm3": {"900 K": 2.8e+16}, "fermi_level_below_the_valence_band_top_eV": {"300 K": [-0.04, 0.04, 0.23, null], "600 K": [-0.13, 0.0, 0.22, null], "900 K": [-0.25, -0.06, 0.19, null]}, "conductivity_mass_in_electron_masses": {"300 K": [0.28, 0.28, 0.34, null], "600 K": [0.3, 0.31, 0.36, null], "900 K": [0.33, 0.33, 0.37, null]}, "seebeck_mass_in_electron_masses": {"300 K": [0.3, 0.3, 0.33, null], "600 K": [0.31, 0.31, 0.34, null], "900 K": [0.32, 0.33, 0.35, null]}, "highest_power_factor_over_relaxation_time_1e10_W_per_m_K2_s": {"300 K": 2.4, "600 K": 6.7, "900 K": 12}, "doping_at_that_power_factor_per_cm3": {"300 K": 1e+19, "600 K": 4e+19, "900 K": 1e+20}, "seebeck_coefficient_at_that_power_factor_microvolt_per_K": {"300 K": 136, "600 K": 135, "900 K": 130}, "gap_of_these_bands_eV": 1.3}, "structure": {"cell": {"a": 4.091, "c": 23.101}, "sites": [["Tl", "3a", 0, 0, 0], ["Er", "3b", 0, 0, 0.5], ["Se", "6c", 0, 0, 0.2346]], "relaxed_in": "r²SCAN+rVV10", "starting_structure": "a calculated one from the Materials Project"}, "ground_state": {"method": "r²SCAN+rVV10", "program": "our DFT code", "energy_above_hull_meV_per_atom": 0, "magnetic_order_without_4f_moments": "none"}, "notes_on_the_results": {"notes": ["The bands have a gap of 1.30 eV, against a gap of 1.43 eV without spin–orbit coupling. The 4f electrons of Er are held in the core. That leaves out their moments, which would scatter the carriers, and their levels, which may lie in the gap and trap them.", "Within 0.3 eV of their top, the valence bands have maxima at the zone-boundary point k = (0, 0, 1.5) (one valley). Here k is in the reciprocal axes of the conventional cell. Valleys with a barrier of under 15 meV between them count as one.", "The undoped values hang on the gap, and the coefficient above all on the assumption that electrons and holes have the same relaxation time. At 900 K they hold only for a perfect crystal, since a real one's defects can outnumber so few carriers. At 300 and 600 K the gap is too wide for the sums to give them.", "A null Seebeck coefficient at one doping is where the Fermi level would lie over 0.5 eV beyond the gap, which wasn't calculated.", "The remaining notes are on the crystal's structure and ground state.", "The ground state's band edges weren't searched for again with spin–orbit coupling, so its gap with that may be too wide."]}, "run_times": {"this_property": ["VASP, r²SCAN single point, 2 runs (4 atoms): 15 s (49 k-points, light settings) and 48 s (242 k-points) on 4 vCPUs (AMD EPYC).", "VASP, r²SCAN single point with band energies (4 atoms, 100 k-points, bands at 96 k-points): 93 s on 4 vCPUs (AMD EPYC).", "VASP, r²SCAN+SOC single point with band energies, 3 runs (4 atoms, 100 k-points): from 3.5 min (bands at 48 k-points) to 6.9 min (bands at 142 k-points) on 16 vCPUs (AMD EPYC), summing to 14 min.", "BoltzTraP2, band interpolation and Boltzmann transport (4 atoms, 4 bands, 243 irreducible k-points): 5 s on 4 vCPUs (Intel Xeon).", "BoltzTraP2, band interpolation and search for valleys (4 atoms, 4 bands, 243 irreducible k-points): 3 s on 4 vCPUs (Intel Xeon).", "Together these used 4.0 vCPU-hours."]}}